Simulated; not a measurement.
{"formula": "ZrGeF6", "space_group": "Fm-3m", "property": "large polarons", "method": {"name": "r²SCAN, by Fröhlich's model and Feynman's solution of it, from the band masses, the Born charges and the vibrations at Γ", "program": "dft", "known_error": "In our tests on six simple semiconductors and halides, the electrons' coupling lay within 20% of the value that follows from measurements in five (listed by Devreese, arXiv:cond-mat/0004497) and was half of it in CuCl (whose measured phonon we took from memory), and holes, edges of d or f bands and compounds of Pb, Bi or Po weren't tested."}, "notes": ["Masses are in electron masses, at the polar phonons' energy from each band edge, and α is the Fröhlich coupling. The model leaves out short-range forces, which can trap a carrier whatever its α.", "The remaining notes are on the crystal's structure and ground state.", "The gap of a halide in r²SCAN is typically 25 to 35% too narrow, by our tests."], "caution": "Some of these results are doubtful; see the notes after them.", "structure": {"cell": {"a": 8.504}, "sites": [["Zr", "4a", 0, 0, 0], ["Ge", "4b", 0.5, 0.5, 0.5], ["F", "24e", 0.2371, 0, 0]], "relaxed_in": "r²SCAN", "starting_structure": "a calculated one from the Alexandria database"}, "values": {"electron_frohlich_coupling": null, "electron_polaron_binding_meV": null, "electron_polaron_mass_m_e": null, "hole_frohlich_coupling": null, "hole_polaron_binding_meV": null, "hole_polaron_mass_m_e": null, "mean_longitudinal_polar_phonon_meV": null}, "ground_state": {"method": "r²SCAN", "program": "dft", "energy_above_hull_meV_per_atom": 119, "magnetic_order": "none"}, "notes_on_the_results": {"notes": ["A vibration at Γ is too near zero to tell whether the crystal would distort. It lies at 23i cm⁻¹, and its kinetic energy is 100% F.", "ε∞ is 2.38. What follows is for the undistorted crystal, and leaves out any vibration that stays imaginary with the long wave's own field. By the others, 1/ε∞ − 1/ε₀, as a mean over directions, is 0.392. The longitudinal polar modes that screen most lie between 27 and 73 meV. Of all this, only ε∞ counts as a value.", "Electrons, at L: the conductivity mass is 1.7, and α uses ⟨√m⟩² = 1.8. Summed over the polar modes, α is 8.50, and with a mean phonon of 54 meV the length √(ħ/2mω) is 6.3 Å. The polaron is bound by 569 meV, and its mass is 83. The polaron's binding and mass are unsure, since so strongly coupled a carrier may well trap itself and hop, which a large polaron's model doesn't describe. None of these numbers for the electrons counts as a value, since the crystal may distort.", "Holes, at L: the conductivity mass is 0.71, and α uses ⟨√m⟩² = 0.72. Summed over the polar modes, α is 5.43, and with a mean phonon of 54 meV the length √(ħ/2mω) is 9.9 Å. The polaron is bound by 318 meV, and its mass is 3.7. With the band's anisotropy, the coupling is taken to add to the polaron's mass as α = 5.55 would in a round band. The polaron's mass is unsure, since at so strong a coupling it rises steeply with any error in α, and the carrier may trap itself. None of these numbers for the holes counts as a value, since the crystal may distort.", "The remaining notes are on the crystal's structure and ground state.", "Another structure of this formula, one built by analogy with a form of ZrSnF₆, in space group P2/c, lies 106 meV per atom below the crystal."]}, "run_times": {"this_property": ["r²SCAN DFPT Γ-point phonons, permittivity and Born charges with their ground state (8 atoms, 4×4×4 k-mesh, further k-points of its own for the field's response): 58 s on 4 vCPUs (Intel Xeon).", "r²SCAN single point with band energies (8 atoms, 4×4×4 k-mesh, bands at 35 k-points): 11 s on 4 vCPUs (Intel Xeon).", "Together these used 4.6 vCPU-minutes."]}}